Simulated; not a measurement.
{"formula": "YNi3AlB", "space_group": "P6/mmm", "property": "plasma frequency and Fermi velocity", "method": {"name": "r²SCAN", "program": "The DFT code and BoltzTraP2 26.3.1", "known_error": "In our tests on 28 metals, its plasma frequencies missed the measured ones by 13% in the median and were mostly too high, most of all in the magnets Fe and FeSn, at 1.7 and 2.6 times the measured."}, "notes": ["BoltzTraP2 interpolated the bands from 715 irreducible k-points. The sums over the Fermi surface are at 300 K, without spin–orbit coupling. The plasma frequency is Drude's, unscreened. All electrons are taken to have one mean free path λ, which isn't calculated. Correlations that make electrons heavier are left out."], "structure": {"cell": {"a": 5.182, "c": 6.643}, "sites": [["Y", "1a", 0, 0, 0], ["Y", "1b", 0, 0, 0.5], ["Ni", "6i", 0.5, 0, 0.2965], ["Al", "2c", "1/3", "2/3", 0], ["B", "2d", "1/3", "2/3", 0.5]], "relaxed_in": "r²SCAN", "starting_structure": "a calculated one, made by putting other elements into a structure from the Materials Project or the Crystallography Open Database and relaxing it with the learned potential PET-OMat"}, "values": {"plasma_frequency_eV": 4.37, "rms_fermi_velocity_1e5_m_per_s": 3.9, "resistivity_times_mean_free_path_1e-16_ohm_m2": 10.8, "lowest_plasma_frequency_eV": 4.27, "highest_plasma_frequency_eV": 4.58, "resistivity_times_mean_free_path_along_best_axis_1e-16_ohm_m2": 10.3, "resistivity_times_mean_free_path_along_worst_axis_1e-16_ohm_m2": 12.2}, "ground_state": {"method": "r²SCAN", "program": "dft", "energy_above_hull_meV_per_atom": 0, "magnetic_order": "none"}, "notes_on_the_results": {"notes": ["The plasma frequency is 4.27 eV in the ab plane and 4.58 along c, with a root mean square of 4.37. On their own k-mesh, these sums have 0.62 states per eV and atom at the Fermi level.", "The resistivity times λ is 10.3 × 10⁻¹⁶ Ω m² in the ab plane and 12.2 along c, with a harmonic mean of 10.8."]}, "run_times": {"this_property": ["r²SCAN single point with band energies (12 atoms, 384 k-points, bands at 48 k-points): 10 s on 4 vCPUs (AMD EPYC).", "r²SCAN single point with band energies, 6 runs (12 atoms, 384 k-points): from 10 s (bands at 126 k-points) to 27 s (bands at 715 k-points) on 16 vCPUs (AMD EPYC), summing to 99 s.", "BoltzTraP2, band interpolation and Boltzmann transport, 4 runs (12 atoms, 8 bands): from 5 s (48 irreducible k-points) to 9 s (715 irreducible k-points) on 4 vCPUs (AMD EPYC), summing to 25 s.", "Together these used 29 vCPU-minutes."]}}